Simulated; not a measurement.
{"formula": "Rb3PbMg2Cl9", "space_group": "P-3m1", "property": "Bader charges", "method": {"name": "r²SCAN+rVV10, with Bader's analysis of the density", "program": "our DFT code", "known_error": "In our tests on over 100 crystals, our DFT code's and VASP's mean charges of an element differed by 0.01 e in the median, and by about 0.3 e at most, in perchlorates, where our DFT code's match a calculation with all the electrons."}, "notes": ["Sites are numbered by element in the order of the structure's list, and are given only where an element's atoms differ by 0.05 e or more.", "A Bader charge is not an oxidation state: in a salt it's usually smaller, and in an alloy it also counts how the atoms share the space.", "Our own script averages the atoms' charges, and gives any maximum of the density on a bond between two like atoms of a non-metal or metalloid to those atoms.", "The values leave out spin–orbit coupling.", "The remaining notes are on the crystal's structure and ground state.", "Without spin–orbit coupling, the gap in r²SCAN+rVV10 of a halide of Tl or Pb is typically about 10% too narrow.", "With spin–orbit coupling a gap in r²SCAN+rVV10 is usually too narrow, so it needn't be nearer the real one than the gap without."], "values": {"mean_charges_e": {"Rb": 0.89, "Pb": 1.34, "Mg": 1.74, "Cl": -0.83}, "charges_of_unlike_sites_e": {"Cl1": -0.88, "Cl2": -0.81}, "mean_basin_volumes_Å3": {"Rb": 29.6, "Pb": 22.1, "Mg": 5.5, "Cl": 32.7}}, "structure": {"cell": {"a": 7.27, "c": 9.103}, "sites": [["Rb", "1a", 0, 0, 0], ["Rb", "2d", "1/3", "2/3", 0.3195], ["Pb", "1b", 0, 0, 0.5], ["Mg", "2d", "1/3", "2/3", 0.8487], ["Cl", "3e", 0.5, 0, 0], ["Cl", "6i", 0.1755, 0.8245, 0.6882]], "relaxed_in": "r²SCAN+rVV10", "starting_structure": "a calculated one from the Alexandria database"}, "ground_state": {"method": "r²SCAN+rVV10", "program": "our DFT code", "energy_above_hull_meV_per_atom": 37, "magnetic_order": "none"}, "run_times": {"this_property": ["Our DFT code, r²SCAN+rVV10 single point with Bader charges (15 atoms, 100 k-points): 34 s on 4 vCPUs (Intel Xeon)."]}}